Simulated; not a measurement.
{"formula": "CsIOF4", "space_group": "Pnma", "property": "Seebeck coefficient against doping and temperature", "of": {"carriers": "electrons"}, "method": {"name": "Boltzmann equation at a constant relaxation time, on HSE06's bands with spin–orbit coupling, as our own script fitted them to its levels and r²SCAN's", "program": "The DFT code and BoltzTraP2 26.3.1", "known_error": "In our only tests with gaps over 1 eV in r²SCAN, on three oxides and TiCoSb, whose gaps reach 2.2 eV, it fell short of all 14 measured coefficients, typically by a third."}, "notes": ["BoltzTraP2 interpolated the bands from 98 k-points that symmetry leaves distinct, and misses further points near the edges by about 2 meV.", "Each mass is that of one parabolic band with as many electrons and the same conductivity or Seebeck coefficient.", "The values without an axis are for grains of all orientations side by side.", "While one sign of carrier conducts, the coefficient depends on how the relaxation time changes with energy, and not on its length. The second set of values has scattering in proportion to the density of states, which in doped crystals missed measurements by more, nearly always falling short, and sometimes had the wrong sign.", "The highest power factor is sought among the dopings of 10¹⁷ to 10²¹ per cm³ that give the coefficient the carriers' own sign, and leave the Fermi level within 0.5 eV of the gap.", "Doping only moves the Fermi level in the static crystal's bands, which is crude at 10²¹ per cm³. Phonon drag and polarons are left out, and whether the crystal can be so doped or so heated isn't calculated.", "The remaining notes are on the crystal's structure and ground state.", "The gap of a halide in r²SCAN is typically 25 to 35% too narrow, by our tests.", "With spin–orbit coupling a gap in r²SCAN is usually too narrow, so it needn't be nearer the real one than the gap without."], "caution": "Some of these results are doubtful; see the notes after them.", "structure": {"cell": {"a": 6.166, "b": 6.057, "c": 15.399}, "sites": [["Cs", "4c", 0.2147, 0.25, 0.102], ["I", "4c", 0.2278, 0.25, 0.8378], ["O", "4c", 0.4877, 0.25, 0.6012], ["F", "8d", 0.098, 0.0162, 0.7613], ["F", "8d", 0.1529, 0.5207, 0.4159]], "relaxed_in": "r²SCAN", "starting_structure": "a measured one from the Crystallography Open Database"}, "values": {"net_doping_per_cm3": [1e+18, 1e+19, 1e+20, 1e+21], "seebeck_coefficient_microvolt_per_K": {"300 K": [-711, -512, -314, -120], "600 K": [-757, -558, -360, -158], "900 K": [-774, -576, -377, -173]}, "seebeck_coefficient_with_scattering_by_density_of_states_microvolt_per_K": {"300 K": [-700, -501, -305, -122], "600 K": [-760, -562, -364, -165], "900 K": [-779, -581, -382, -179]}, "seebeck_coefficient_by_axis_microvolt_per_K": {"a": {"300 K": [-718, -520, -322, -127], "600 K": [-761, -563, -364, -160], "900 K": [-774, -576, -377, -171]}, "b": {"300 K": [-664, -466, -267, -64], "600 K": [-720, -521, -323, -128], "900 K": [-768, -570, -372, -182]}, "c": {"300 K": [-746, -548, -346, -132], "600 K": [-770, -571, -372, -166], "900 K": [-784, -586, -387, -182]}}, "conductivity_over_relaxation_time_1e18_per_ohm_m_s": {"300 K": [0.0053, 0.053, 0.52, 4.7], "600 K": [0.0043, 0.043, 0.42, 3.9], "900 K": [0.0035, 0.035, 0.35, 3.2]}, "conductivity_over_relaxation_time_by_axis_1e18_per_ohm_m_s": {"a": {"300 K": [0.012, 0.12, 1.2, 11], "600 K": [0.01, 0.1, 1.0, 9.7], "900 K": [0.0087, 0.086, 0.86, 7.9]}, "b": {"300 K": [0.0027, 0.027, 0.26, 1.7], "600 K": [0.0015, 0.015, 0.15, 1.1], "900 K": [0.0011, 0.011, 0.11, 0.95]}, "c": {"300 K": [0.00094, 0.0094, 0.096, 1.0], "600 K": [0.00091, 0.0091, 0.091, 0.88], "900 K": [0.00079, 0.0079, 0.079, 0.74]}}, "fermi_level_above_the_conduction_band_bottom_eV": {"300 K": [-0.16, -0.1, -0.04, 0.04], "600 K": [-0.37, -0.25, -0.13, 0.01], "900 K": [-0.58, -0.4, -0.23, -0.03]}, "conductivity_mass_in_electron_masses": {"300 K": [5.3, 5.3, 5.4, 6.1], "600 K": [6.6, 6.6, 6.7, 7.2], "900 K": [8.0, 8.0, 8.1, 8.8]}, "seebeck_mass_in_electron_masses": {"300 K": [5.4, 5.4, 5.3, 4.5], "600 K": [3.8, 3.8, 3.8, 3.3], "900 K": [2.9, 2.9, 2.9, 2.5]}, "highest_power_factor_over_relaxation_time_1e10_W_per_m_K2_s": {"300 K": 7.8, "600 K": 10, "900 K": 9.8}, "doping_at_that_power_factor_per_cm3": {"300 K": 5e+20, "600 K": 7e+20, "900 K": 8e+20}, "seebeck_coefficient_at_that_power_factor_microvolt_per_K": {"300 K": -180, "600 K": -192, "900 K": -194}, "gap_of_these_bands_eV": 6.49}, "ground_state": {"method": "r²SCAN", "program": "dft", "energy_above_hull_meV_per_atom": 0, "magnetic_order": "none"}, "notes_on_the_results": {"notes": ["The electrons are so heavy that they may hop rather than move in bands, which the calculation assumes.", "The bands are r²SCAN's, corrected by a fit to HSE06's own levels at 47 k-points. Near the edges the fit misses a point that is left out of it by about 19 meV, on average.", "The bands have a gap of 6.49 eV, against a gap of 5.49 eV in r²SCAN with spin–orbit coupling.", "Within 0.3 eV of their bottom, the conduction bands have minima at the zone-boundary point k = (0, 0.5, 0.5) (one valley, shared by 2 bands), at the zone-boundary point k = (0, 0, 0.5) (one valley, 0.06 eV higher) and at a point near k = (0.3, 0, 0) (2 valleys, 0.28 eV higher). Here k is in the reciprocal axes of the conventional cell. Near the valence band's top the fit misses one of HSE06's own levels by 58 meV. Valleys with a barrier of under 15 meV between them count as one."]}, "run_times": {"this_property": ["r²SCAN+SOC single point with band energies, 5 runs (28 atoms, 18 k-points): from 26 s (bands at 5 k-points) to 72 s (bands at 48 k-points) on 16 vCPUs (Intel Xeon), summing to 4.3 min.", "Gaussian-process model of a hybrid's correction to the bands, 4 runs: 1 to 2 s each on 4 vCPUs (AMD EPYC), summing to 6 s.", "HSE06+SOC single point with band energies, 7 runs (28 atoms, 8 k-points, bands at 6 k-points, light settings): 81 s to 4.6 min each on 32 vCPUs (Intel Xeon), summing to 15 min.", "BoltzTraP2, band interpolation and Boltzmann transport (28 atoms, 20 bands, 98 irreducible k-points): 3 s on 4 vCPUs (AMD EPYC).", "BoltzTraP2, band interpolation and search for valleys (28 atoms, 20 bands, 98 irreducible k-points): 2 s on 4 vCPUs (AMD EPYC).", "Together these used 9.2 vCPU-hours."]}}